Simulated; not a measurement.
{"formula": "Bi10Mo3O24", "space_group": "C2", "property": "point defect", "of": {"defect": "Mo on Bi's site", "site": ["Bi", "4c", 0.2397, 0.4764, 0.8126]}, "method": {"name": "HSE06 supercell at one k-point, with the atoms held where r²SCAN left them after a search in PBEsol, and corrected for its size", "program": "VASP 6.6.1, with our DFT code for the band gap and the permittivities, and pydefect 0.10.1 for the correction", "known_error": "This sort of defect wasn't checked systematically, but donors' levels deeper than 0.1 eV were 0.3 eV from measured ones on average, and anion vacancies' 0.5 eV."}, "notes": ["Each charge's spin was chosen at a k-point that splits degenerate levels, and in PBEsol unless another came close there, so a higher one may be the true one. Only the nearest neighbours are listed, so longer bonds may be left out.", "The remaining notes are on the crystal's structure and ground state.", "With spin–orbit coupling a gap in r²SCAN is usually too narrow, so it needn't be nearer the real one than the gap without."], "caution": "Some of these results are doubtful; see the notes after them.", "values": {"host_band_gap_eV": 3.82, "transition_levels": [{"charges": "+3/+2", "above_valence_band_eV": 2.56, "below_conduction_band_eV": 1.26}, {"charges": "+2/0", "above_valence_band_eV": 2.74, "below_conduction_band_eV": 1.08}, {"charges": "0/-1", "above_valence_band_eV": 3.18, "below_conduction_band_eV": 0.64}, {"charges": "-1/-2", "above_valence_band_eV": 3.37, "below_conduction_band_eV": 0.44}]}, "structure": {"cell": {"a": 23.734, "b": 5.658, "c": 8.729, "beta": 95.89}, "sites": [["Bi", "4c", 0.0367, 0.0003, 0.324], ["Bi", "4c", 0.0759, 0.5, 0.5907], ["Bi", "4c", 0.1483, 0.4789, 0.2475], ["Bi", "4c", 0.1929, 0.9182, 0.5458], ["Bi", "4c", 0.2397, 0.4764, 0.8126], ["Mo", "2a", 0, 0.5169, 0], ["Mo", "4c", 0.1265, 0.9575, 0.9251], ["O", "2b", 0, 0.2047, 0.5], ["O", "2b", 0, 0.7186, 0.5], ["O", "4c", 0.0102, 0.3472, 0.8353], ["O", "4c", 0.06, 0.6987, 0.0512], ["O", "4c", 0.0757, 0.892, 0.7666], ["O", "4c", 0.1029, 0.2669, 0.405], ["O", "4c", 0.1086, 0.1364, 0.0813], ["O", "4c", 0.1084, 0.7557, 0.4247], ["O", "4c", 0.171, 0.7153, 0.9892], ["O", "4c", 0.1757, 0.1386, 0.8372], ["O", "4c", 0.1757, 0.5725, 0.6438], ["O", "4c", 0.222, 0.7493, 0.3478], ["O", "4c", 0.2231, 0.2642, 0.313]], "relaxed_in": "r²SCAN", "starting_structure": "a calculated one from the Materials Project"}, "ground_state": {"method": "r²SCAN", "program": "our DFT code", "energy_above_hull_meV_per_atom": 0, "magnetic_order": "none"}, "notes_on_the_results": {"notes": ["From another starting structure this defect rearranged the whole cell, so a lower form exists, its energies are upper limits, and its levels may be wrong.", "Charges from +3 to −3 were calculated, in a supercell of 74 atoms whose images lie 10.4 Å apart. There, at one mean-value k-point, away from Γ, VASP relaxed 38 defect structures with PBEsol, and then, with r²SCAN, the best at each charge that the defect held. A relaxation stops, often at its first step in the second functional, once it is predicted to gain under 4 meV more in the first or 8 meV in the second, and that gain is counted. One that runs out of steps may have up to 50 meV left. The size correction (after Kumagai and Oba) uses a static permittivity of 24 to 39 by axis. Of three sites it is on the one that is lowest at a charge of +3, by 0.61 and 0.94 eV in PBEsol. Its other charges were started only there, and on another site its levels may differ. Of the five sites that Bi has, only three were calculated.", "VASP then ran HSE06 on six of the defect's structures and on the perfect cell, with the atoms held. Those are the states that were stable in r²SCAN or might become so, with any other spin that lay lowest in PBEsol but that neither of the two could hold, and the hybrid hasn't tested any other charge. The valence-band top is the perfect cell's highest level, moved by r²SCAN's step from its k-point to the true top, and the gap of 3.8 eV is HSE06's by our DFT code. These values leave out spin–orbit coupling, which narrows the ground state's gap by 0.12 eV.", "As the Fermi level rises through the gap, the defect's charge goes from +3 to +2, then 0, then −1, then −2. (+3/+2) lies 2.56 eV above the valence-band top and 1.26 eV below the conduction-band bottom. (+2/0) lies 2.74 eV above the valence-band top and 1.08 eV below the conduction-band bottom. It takes more than one electron at once (negative U), and there the charge +1 lies 0.26 eV higher. (0/−1) lies 3.18 eV above the valence-band top and 0.64 eV below the conduction-band bottom. (−1/−2) lies 3.37 eV above the valence-band top and 0.44 eV below the conduction-band bottom.", "Counting from the valence-band top, the study from r²SCAN's energies, in the same gap, has (+3/+2) at 2.59 eV; (+2/0) at 2.80 eV; (0/−1) at 3.21 eV; (−1/−2) at 3.43 eV.", "At a charge of +3, it has 4 O at 1.73 to 1.87 Å, where Bi had 4 O at 2.08 to 2.46 Å, and lies 0.3 Å off the site, and one O atom has moved 1.9 Å off its site. At a charge of +2, with one unpaired electron and 73% of the atoms' spin on one Mo, it has 4 O at 1.73 to 1.96 Å, where Bi had 4 O at 2.08 to 2.46 Å, and lies 0.3 Å off the site, and one O atom has moved 1.9 Å off its site. At a charge of 0, with three unpaired electrons and 83% of the atoms' spin on one Mo, it has 6 O at 2.01 to 2.26 Å, where Bi had 4 O at 2.08 to 2.46 Å, and one O atom has moved 0.9 Å towards the defect's site. At a charge of −1, with two unpaired electrons and 64% of the atoms' spin on one Mo, it has 6 O at 2.01 to 2.27 Å, where Bi had 4 O at 2.08 to 2.46 Å, and 2 O atoms have moved 0.7 to 0.8 Å towards the defect's site. At a charge of −2, with three unpaired electrons and 52% of the atoms' spin on one Mo, it has 6 O at 2.04 to 2.18 Å, where Bi had 4 O at 2.08 to 2.46 Å, and 2 O atoms have moved 0.7 to 0.8 Å towards the defect's site.", "At a charge of +2, HSE06 leaves a force of 1.1 eV/Å, net of any in the perfect cell, on an atom, so that state might gain up to some tenths of an eV by relaxing.", "At a charge of +2 and −1 at least one starting structure didn't settle, or rearranged the whole cell, and is left out. Where Mo has a partly filled d or f shell, its levels are less sure, since its structures and spins come from semilocal functionals, and a hybrid too can misplace such a shell.", "In r²SCAN another spin lay about as low at a charge of −1 and −2. The hybrid may not have been run with that spin, so such a charge may be more stable than it seems here.", "The charge −1 is stable by only 0.09 eV, which is within this method's error, so it may not be stable at all. In the study in r²SCAN, the last electron at a charge of −1 and −2 is bound hardly more deeply, if at all, than one that traps itself in the perfect crystal, which gains 0.82 eV with its self-interaction avoided. So it may belong or pass to the host, and those charges may not be stable. In such a compound of Bi and Mo, HSE06's gap may be too wide as well as too narrow, and the levels' depths err with it.", "The remaining notes are on the crystal's structure and ground state.", "The ground state's band edges weren't searched for again with spin–orbit coupling, so its gap with that may be too wide.", "Without spin–orbit coupling, a wide gap in r²SCAN of an oxide of Bi is typically within about 10% of the measured edge of absorption."]}, "run_times": {"this_property": ["Our DFT code, r²SCAN single point (37 atoms, 25 k-points): 18 s on 16 vCPUs (AMD EPYC).", "Our DFT code, HSE06 single point with band energies (37 atoms, 15 k-points, bands at 4 k-points): 6.4 min on 16 vCPUs (AMD EPYC).", "Our DFT code, r²SCAN single point with band energies (37 atoms, 36 k-points, bands at 4 k-points): 24 s on 16 vCPUs (AMD EPYC).", "Our DFT code, r²SCAN DFPT Γ-point phonons, permittivity and Born charges with their ground state (37 atoms, 25 k-points, further k-points of its own for the field's response): 4.8 min on 16 vCPUs (AMD EPYC).", "Our DFT code, r²SCAN DFPT Γ-point phonons with their ground state (37 atoms, 80 k-points): 26 min on 16 vCPUs (AMD EPYC).", "pydefect, finite-size charge corrections, 48 runs: 2 to 4 s each on 4 vCPUs, summing to 2.0 min.", "Its runs, timed or not, include those on the perfect crystal, and the semilocal search for the defect's structures."]}}